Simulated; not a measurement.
{"formula": "Ti4Fe2Ga5", "space_group": "P2/m", "property": "orbital make-up of the electronic states", "method": {"name": "r²SCAN, with Löwdin's projections of the states", "program": "our DFT code", "known_error": "In our tests on 61 crystals, our DFT code and VASP agreed within 0.05 eV on a centre and 1 point on a share nine times in ten, but another choice of orbitals often changes a share by 10 to 60% of itself, and typically moves a centre by 0.1 eV, or by 0.3 for an early metal's d and 0.7 for a metal's p."}, "notes": ["Our DFT code projects the states on free atoms' orbitals, made orthogonal by Löwdin's method, and our own script averages over energy, so counts and shares are approximate.", "A shell's centre is the mean energy of the middle 80% of its filled states, over all its element's atoms, and its marks are the means around their 10% and 90% points. Its count includes its share of the bonds, so a formally empty shell has one too.", "Energies are from the Fermi level, and states are counted down to −12 eV, or −17 for Ti 3d, Ga 4s and Ga 4p. A shell may have gaps between its marks, so its centre is a mean and needn't be a level. Weight in a distant band can pull a mark far out, and the centre too.", "Densities of states are of both spins, and are converged to about 5%, except beside narrow peaks and in dips. Those at the Fermi level are averaged over about 0.1 eV, so beside a steep edge they take in its tail.", "The rest of the states lies in shells that aren't named, such as most elements' outer s, or in no orbital, as between the atoms. Most metals' empty p shells aren't projected on, so their neighbours' counts and shares take in part of that weight.", "The remaining notes are on the crystal's structure and ground state.", "r²SCAN puts the magnetic metals Cr, Fe and Co too low in energy beside many of their compounds, so one that has been made can seem unstable, most of all where that element is among its competing phases.", "r²SCAN can give a metal moments that are too large, or that the real one lacks, and can choose the wrong order."], "values": {"filled_shells": {"Ti 3d": {"electrons_per_atom": 2.9, "centre_eV": -1.87, "lower_mark_eV": -4.5, "upper_mark_eV": -0.4}, "Fe 3d": {"electrons_per_atom": 6.9, "centre_eV": -2.1, "lower_mark_eV": -3.6, "upper_mark_eV": -0.7}, "Ga 4s": {"electrons_per_atom": 1.1, "centre_eV": -6.64, "lower_mark_eV": -9.5, "upper_mark_eV": -2.6}, "Ga 4p": {"electrons_per_atom": 2.3, "centre_eV": -3.25, "lower_mark_eV": -7.7, "upper_mark_eV": -0.7}}, "states_at_the_fermi_level_per_eV_per_atom": 0.46, "mean_states_per_eV_per_atom_in_ranges_from_the_fermi_level": {"−1.5 to 0 eV": 0.78, "−0.3 to 0 eV": 0.53, "0 to 0.3 eV": 0.46, "0 to 1.5 eV": 0.64}, "shares_at_the_fermi_level_percent": {"Ti 3d": 54, "Ga 4p": 20, "Fe 3d": 19, "Ga 4s": 2, "the rest": 5}, "states_at_the_fermi_level_per_eV_per_atom_of_its_element": {"Ti 3d": 0.68, "Fe 3d": 0.48, "Ga 4s": 0.022, "Ga 4p": 0.21}}, "structure": {"cell": {"a": 6.688, "b": 3.001, "c": 8.304, "beta": 94.98}, "sites": [["Ti", "2m", 0.276, 0, 0.5609], ["Ti", "2m", 0.3208, 0, 0.1429], ["Fe", "2n", 0.4261, 0.5, 0.3614], ["Ga", "1b", 0, 0.5, 0], ["Ga", "2n", 0.0455, 0.5, 0.3244], ["Ga", "2n", 0.3343, 0.5, 0.855]], "relaxed_in": "r²SCAN", "starting_structure": "a calculated one from the Alexandria database"}, "ground_state": {"method": "r²SCAN", "program": "our DFT code", "energy_above_hull_meV_per_atom": 84, "magnetic_order": "ferromagnetic"}, "notes_on_the_results": {"notes": ["Within 1.5 eV of the Fermi level the density of states, per eV and atom and averaged over about 0.1 eV, is highest (1.18) at the upper end of that range. Within 1.5 eV of the Fermi level it is lowest (0.44) at +0.25 eV."]}, "run_times": {"this_property": ["Our DFT code, r²SCAN single point with density of states (11 atoms, 360 k-points, 1,760-point k-mesh for the density of states, spin-polarised): 1.9 min on 16 vCPUs (AMD EPYC)."]}}